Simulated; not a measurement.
{"formula": "NbCrGaC", "space_group": "P-6m2", "property": "magnetic moments under pressure", "method": {"name": "r²SCAN, from cells of slightly less and more volume with the shape and atoms relaxed, at 0 K", "program": "dft", "known_error": "In our tests of r²SCAN on three strongly magnetic metals, the net moment's fall with pressure was within 12% of the measured one in two of them, but three times too small in YFe₂, and in 29 crystals whose d ln m/d ln V was 1 or more, another meta-GGA found no magnetic order in half, and typically differed by a factor of two in the rest."}, "notes": ["The remaining notes are on the crystal's structure and ground state.", "r²SCAN puts the magnetic metals Cr, Fe and Co too low in energy beside many of their compounds, so one that has been made can seem unstable, most of all where that element is among its competing phases.", "r²SCAN can give a metal moments that are too large, or that the real one lacks, and can choose the wrong order."], "values": {"log_moment_slope_with_log_volume": 1.35, "hydrostatic_bulk_modulus_GPa": 169}, "structure": {"cell": {"a": 3.033, "c": 13.179}, "sites": [["Nb", "2g", 0, 0, 0.3317], ["Cr", "2h", "1/3", "2/3", 0.1571], ["Ga", "1a", 0, 0, 0], ["Ga", "1d", "1/3", "2/3", 0.5], ["C", "2i", "2/3", "1/3", 0.2295]], "relaxed_in": "r²SCAN", "starting_structure": "a calculated one from the Open Quantum Materials Database"}, "ground_state": {"method": "r²SCAN", "program": "dft", "energy_above_hull_meV_per_atom": 59, "magnetic_order": "antiferromagnetic"}, "notes_on_the_results": {"notes": ["With 2% less and more volume (steps of 0.02 in ln V), and the shape and atoms relaxed, in the same magnetic order, the pressure changes by +3.56 and −3.21 GPa, which is a bulk modulus of 169 GPa. Each 1% of volume changes a by 0.33% and c by 0.34%.", "The integral of the spin density's size, which is 0.64 μB per atom, changes by −2.64% when squeezed and by +2.75% when stretched, so d ln m/d ln V is 1.35."]}, "run_times": {"this_property": ["r²SCAN relaxation in a fixed cell, 7 runs (16 atoms, 512 k-points, spin-polarised): from 28 s to 47 s (both of those: 3 steps) on 16 vCPUs (Intel Xeon), summing to 4.2 min."]}}